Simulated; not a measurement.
{"formula": "CdBeSe2", "space_group": "Pna2_1", "property": "doping limits", "method": {"name": "r²SCAN supercells of the charged native defects, at one k-point, corrected for their size, and set against HSE06's band edges", "program": "VASP 6.6.1, with our DFT code for the band edges and the permittivity, and pydefect 0.10.1 for the correction", "known_error": "Where two crystals' limits differed by 0.75 eV or more, the one with the lower value had reached the higher measured carrier density in 26 of 26 p-type pairs, mostly against three oxides, and 36 of 47 n-type ones, and in wide gaps the limits can be too hopeful by 0.7 eV or more."}, "notes": ["The limits are from vacancies of Cd, Be and Se; interstitial Cd, Be and Se; the antisites Se on Cd, Se on Be, Cd on Se and Be on Se. Net charges are in brackets, with any spin. With its electrons paired, each is taken at its usual charges, or, if it has none, at growing charges of both signs, up to one that is too great for it, and beyond 4 only as far as its ions' full charges lead. Unpaired electrons are tried where one of those states has a level for them. A listed state needn't be the defect's stable one anywhere in the gap, and at a high charge may include carriers that the host traps beside it. The supercell has 64 atoms, and its images lie 12.4 Å apart. There, at one mean-value k-point, away from Γ, VASP relaxed 69 defect structures with PBEsol, and then, with r²SCAN, each defect's best at each charge that it held. A relaxation stops, often at its first step in the second functional, once it is predicted to gain under 4 meV more in the first or 8 meV in the second, and that gain is counted. One that runs out of steps may have up to 50 meV left. The size correction (after Kumagai and Oba) uses a static permittivity of 9.0 to 9.7 by axis.", "A limit is the Fermi level at which the first of these native defects costs nothing, and says nothing of whether a dopant dissolves or is shallow.", "The remaining notes are on the crystal's structure and ground state.", "The gap in r²SCAN is typically 20 to 30% too narrow, by our tests."], "structure": {"cell": {"a": 6.785, "b": 8.032, "c": 6.525}, "sites": [["Cd", "4a", 0.0887, 0.1227, 0], ["Be", "4a", 0.0719, 0.6258, 0.0014], ["Se", "4a", 0.0534, 0.5982, 0.6575], ["Se", "4a", 0.109, 0.1518, 0.5961]], "relaxed_in": "r²SCAN", "starting_structure": "a calculated one from the Alexandria database"}, "values": {"host_band_gap_eV": 2.81, "p_type_limit_above_valence_band_eV": -0.38, "n_type_limit_below_conduction_band_eV": 0.22, "growth_for_these_limits": "the best for each doping"}, "ground_state": {"method": "r²SCAN", "program": "our DFT code", "energy_above_hull_meV_per_atom": 26, "magnetic_order": "none"}, "notes_on_the_results": {"notes": ["Aligned by the mean electrostatic potential, HSE06's valence-band top lies 0.30 eV below r²SCAN's, and its conduction-band bottom 0.13 eV above r²SCAN's, whose gap is 2.38 eV with the supercell's settings. The chemical potentials are bounded by the crystal's competing phases, calculated in our DFT code with r²SCAN at 0 K. Any lower form of its own formula is ignored. These energies put the crystal 26 meV per atom above its competing phases of other formulas, which is within the functional's error, so it is taken as level with them, which narrows the chemical potentials' range or fixes them.", "p-type limit: −0.38 eV, counted from the valence-band top into the gap, and so inside the band. Only with the Fermi level there would Se on Be (2+) and the Se vacancy (2+) cost nothing. In a gap this wide, the error in that edge leaves it open whether p-type doping is hindered. This is with chemical potentials, counted from the elements at 0 K, of −1.49 eV for Cd, −1.84 eV for Be and −0.04 eV for Se, in equilibrium with solid BeSe from the Materials Project and solid CdSe from the Materials Project.", "In that growth, with the Fermi level at the valence-band top, the formation energies, in the order in which the donors would pin it, are 0.76 eV for Se on Be (2+), 0.76 eV for the Se vacancy (2+), 0.81 eV for Se on Cd (2+), 0.94 eV for interstitial Be (2+), 1.11 eV for interstitial Cd (2+), 3.02 eV for Cd on Se (4+), 3.07 eV for Be on Se (4+), 0.96 eV for Se on Cd (+, spin 1/2), 3.12 eV for Cd on Se (3+, spin 1/2), 2.41 eV for Cd on Se (2+), 3.62 eV for Be on Se (3+, spin 1/2), 1.28 eV for Se on Be (+, spin 1/2), 4.05 eV for Be on Se (2+), 2.23 eV for the Se vacancy (+, spin 1/2), 2.75 eV for interstitial Be (+, spin 1/2), 2.95 eV for interstitial Cd (+, spin 1/2), 4.02 eV for Cd on Se (+, spin 1/2) and 5.53 eV for Be on Se (+, spin 1/2). Where a defect costs more at a greater charge, by these energies it never takes that charge with the Fermi level in the gap. Se on Be (2+) has 4 Se at 2.51 to 2.61 Å, where Be had 4 Se at 2.24 to 2.26 Å.", "n-type limit: 0.22 eV, counted from the conduction-band bottom into the gap. With the Fermi level there, the Cd vacancy (2−) costs nothing. This is with chemical potentials, counted from the elements at 0 K, of 0.00 eV for Cd, −0.35 eV for Be and −1.53 eV for Se, in equilibrium with elemental Cd, solid BeSe from the Materials Project and solid CdSe from the Materials Project.", "In that growth, with the Fermi level at the conduction-band bottom, the formation energies, in the order in which the acceptors would pin it, are −0.43 eV for the Cd vacancy (2−), −0.40 eV for the Be vacancy (2−), 1.74 eV for the Se vacancy (2−), 4.10 eV for Be on Se (4−), 3.33 eV for Be on Se (3−, spin 1/2), 3.41 eV for Cd on Se (3−, spin 1/2), 4.57 eV for Cd on Se (4−), 6.26 eV for Cd on Se (5−, spin 1/2), 2.75 eV for Cd on Se (2−), 1.66 eV for the Be vacancy (−, spin 1/2), 3.41 eV for interstitial Se (2−), 1.75 eV for the Se vacancy (−, spin 1/2), 1.78 eV for the Cd vacancy (−, spin 1/2), 3.58 eV for Be on Se (2−), 2.74 eV for Cd on Se (−, spin 1/2), 3.41 eV for Be on Se (−, spin 1/2) and 3.87 eV for interstitial Se (−, spin 1/2). Where a defect costs more at a greater charge, by these energies it never takes that charge with the Fermi level in the gap. Around the Cd vacancy (2−), its 4 nearest Se (at first 2.65 Å away) move about 0.15 Å inwards.", "HSE06 often falls short in a gap this wide. DD-RSH-CAM, a hybrid whose exact exchange follows the crystal's screening in r²SCAN, puts the band edges 3.3 eV apart, by our DFT code and without spin–orbit coupling. With its edges in place of HSE06's, the same defects would give a p-type limit of −0.17 eV and an n-type limit of 0.50 eV. In our tests on four oxides and nitrides, published n-type limits lay within about 0.2 eV of DD-RSH-CAM's, and three p-type ones between the two hybrids'.", "Se on Cd (4+), Se on Cd (3+), Se on Be (4+) and Se on Be (3+) are left out, since each doesn't hold that charge here, and takes electrons from the valence band or from distant atoms. Whether a defect holds a charge was tested only in PBEsol or r²SCAN, so a state that is left out might be held with the Fermi level between r²SCAN's band edge and HSE06's. The p-type limit lies beyond r²SCAN's own band edge, so such a state could pin the Fermi level sooner. A hole or an electron in a wide orbital that is made of a band's own states is taken to move with that band's edge from r²SCAN to HSE06. The formation energies above include that change, which is 0.30 eV for the Cd vacancy (−, spin 1/2), 0.30 eV for the Be vacancy (−, spin 1/2) and 0.13 eV for Cd on Se (5−, spin 1/2)."]}, "run_times": {"this_property": ["Our DFT code, r²SCAN single point (16 atoms, 36 k-points): 16 s on 4 vCPUs (AMD EPYC).", "Our DFT code, HSE06 single point (16 atoms, 36 k-points): 1.8 min on 16 vCPUs (AMD EPYC).", "Our DFT code, r²SCAN single point with band energies (16 atoms, 54 k-points, bands at 4 k-points): 22 s on 4 vCPUs (AMD EPYC).", "Our DFT code, r²SCAN DFPT Γ-point phonons, permittivity and Born charges with their ground state (16 atoms, 48 k-points, further k-points of its own for the field's response): 2.9 min on 16 vCPUs (AMD EPYC).", "pydefect, finite-size charge corrections, 104 runs: 1 to 3 s each on 4 vCPUs, summing to 3.6 min.", "Our DFT code, r²SCAN DFPT permittivity and Born charges with their ground state (16 atoms, 48 k-points, further k-points of its own for the field's response): 68 s on 16 vCPUs (AMD EPYC).", "Our DFT code, RPA@r²SCAN dielectric matrix at one q-point with its ground state (16 atoms, 2 k-points, 1,483 empty bands, 150 eV screening cutoff): 55 s on 16 vCPUs (AMD EPYC).", "Our DFT code, DD-RSH-CAM single point (16 atoms, 36 k-points): 2.7 min on 16 vCPUs (AMD EPYC).", "Its runs, timed or not, include those on the perfect crystal, and any on an element, but not those behind its hull of competing phases."]}}